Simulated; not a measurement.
{"formula": "TiVWAl", "space_group": "F-43m", "property": "band gap", "method": {"name": "HSE06, without phonons or spin–orbit coupling", "program": "dft", "known_error": "In our tests HSE06 closed several narrow gaps, of up to 0.3 eV, and an optical one of 0.75 eV. A zero can also be false where the real crystal has a lower symmetry."}, "notes": ["The remaining notes are on the crystal's structure and ground state.", "r²SCAN can give a metal moments that are too large, or that the real one lacks, and can choose the wrong order."], "values": {"band_gap_eV": 0.0}, "structure": {"cell": {"a": 6.235}, "sites": [["Ti", "4a", 0, 0, 0], ["V", "4b", 0.5, 0.5, 0.5], ["W", "4c", 0.25, 0.25, 0.25], ["Al", "4d", 0.75, 0.75, 0.75]], "relaxed_in": "r²SCAN", "starting_structure": "a calculated one from the Alexandria database"}, "ground_state": {"method": "r²SCAN", "program": "dft", "energy_above_hull_meV_per_atom": 40, "band_gap_eV": 0.0, "band_gap_with_spin_orbit_eV": 0.0, "magnetic_order": "ferrimagnetic"}, "notes_on_the_results": {"notes": ["The valence and conduction bands overlap, by at least 0.49 eV.", "It isn't counted as a half-metal in HSE06: the majority spin has a gap of 0.70 eV, but the Fermi level lies at or beyond its upper edge."]}, "run_times": {"this_property": ["HSE06 single point with band energies (4 atoms, 6×6×6 k-mesh, bands at 4 k-points, spin-polarised): 29 s on 16 vCPUs (Intel Xeon).", "HSE06 single point (4 atoms, 6×6×6 k-mesh, spin-polarised): 26 s on 16 vCPUs (Intel Xeon).", "Together these used 15 vCPU-minutes."]}}